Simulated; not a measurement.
{"formula": "Zr3Te", "space_group": "I-4", "property": "vacancy", "of": {"defect": "Te vacancy", "charge": 0}, "method": {"name": "r²SCAN supercell, relaxed in a fixed cell", "program": "dft", "known_error": "In 25 pure metals the vacancy's energy was 0.3 eV from the measured one on average and up to 1.1 eV off; no alloy or metallic compound was checked, and of magnetic compounds only two oxides, whose O vacancies were 0.3 and 0.9 eV too high."}, "notes": ["It is in a supercell of 48 atoms that repeats every 11.4 Å.", "In the compound the chemical potential of Te is at most its element's, and wherever it is lower, the vacancy costs less by as much.", "The values leave out spin–orbit coupling."], "structure": {"cell": {"a": 11.391, "c": 5.665}, "sites": [["Zr", "8g", 0.0196, 0.1414, 0.2278], ["Zr", "8g", 0.0823, 0.6031, 0.0386], ["Zr", "8g", 0.1856, 0.7172, 0.487], ["Te", "8g", 0.0329, 0.2113, 0.7265]], "relaxed_in": "r²SCAN", "starting_structure": "a calculated one from the Materials Project"}, "values": {"formation_energy_with_its_atom_put_in_its_element_eV": 4.1, "the_same_with_no_atom_moved_eV": 4.43, "element_as": "trigonal Te (space group P3_121)", "change_of_net_moment_muB": 0.0}, "ground_state": {"method": "r²SCAN", "program": "dft", "energy_above_hull_meV_per_atom": 0, "magnetic_order": "none"}, "notes_on_the_results": {"notes": ["Relaxing moves the nearest atoms: 9 Zr by between 0.30 Å inwards and 0.10 Å outwards.", "A learned potential (PET-OMat) gave DFT its first guess, and found no other low minimum by pushing the atoms around this vacancy. From the undistorted crystal, DFT reached the same energy."]}, "run_times": {"this_property": ["The learned potential PET-OMat, relaxations of a supercell with a vacancy (47 atoms, 1 defect position): 23 s on 16 vCPUs (AMD EPYC).", "r²SCAN relaxation in a fixed cell, 3 runs (16 k-points): from 53 s (48 atoms, 5 steps) to 91 s (47 atoms, 7 steps) on 16 vCPUs (AMD EPYC), summing to 3.5 min.", "r²SCAN single point, 7 runs: from 28 s (47 atoms, 16 k-points) to 3.1 min (47 atoms, 16 k-points, spin-polarised) on 16 vCPUs (AMD EPYC), summing to 15 min.", "r²SCAN single point (16 atoms, 48 k-points): 15 s on 4 vCPUs (AMD EPYC).", "Together these used 5.2 vCPU-hours.", "Its runs, timed or not, include those on the perfect crystal, but not any shared ones behind its element's energy."]}}